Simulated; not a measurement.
{"formula": "Na8Bi2Se", "space_group": "Immm", "property": "orbital make-up of the electronic states", "method": {"name": "r²SCAN+rVV10, with Löwdin's projections of the states", "program": "our DFT code", "known_error": "In our tests on 61 crystals, our DFT code and VASP agreed within 0.05 eV on a centre and 1 point on a share nine times in ten, but another choice of orbitals often changes a share by 10 to 60% of itself, and typically moves a centre by 0.1 eV, or by 0.3 for an early metal's d and 0.7 for a metal's p."}, "notes": ["Our DFT code projects the states on free atoms' orbitals, made orthogonal by Löwdin's method, and our own script averages over energy, so counts and shares are approximate.", "A shell's centre is the mean energy of the middle 80% of its filled states, over all its element's atoms, and its marks are the means around their 10% and 90% points. Its count includes its share of the bonds, so a formally empty shell has one too.", "Energies are from the valence-band top, and states are counted down to −17 eV. A shell may have gaps between its marks, so its centre is a mean and needn't be a level. Weight in a distant band can pull a mark far out, and the centre too.", "The shares of the highest filled and the lowest empty state are means over any states that are degenerate with them. Those within 0.3 eV can differ, since a flatter band nearby can outweigh that state.", "These states are calculated without spin–orbit coupling, which would split Bi 6p and Se 4p, and could mix or swap the make-up of the band edges.", "The remaining notes are on the crystal's structure and ground state.", "Without spin–orbit coupling, the gap in r²SCAN+rVV10 of a compound of Pb, Bi or Po can be far wider than the real one, as it is in PbTe and Bi₂Te₃.", "With spin–orbit coupling a gap in r²SCAN+rVV10 is usually too narrow, so it needn't be nearer the real one than the gap without."], "caution": "Some of these results are doubtful; see the notes after them.", "structure": {"cell": {"a": 5.337, "b": 6.979, "c": 16.182}, "sites": [["Na", "4g", 0, 0.2559, 0], ["Na", "4i", 0, 0, 0.2007], ["Na", "8l", 0, 0.2453, 0.3611], ["Bi", "4j", 0.5, 0, 0.3251], ["Se", "2b", 0, 0.5, 0.5]], "relaxed_in": "r²SCAN+rVV10", "starting_structure": "a calculated one from the Alexandria database"}, "values": {"filled_shells": {"Bi 6s": {"electrons_per_atom": 1.8, "centre_eV": -9.68, "lower_mark_eV": -9.8, "upper_mark_eV": -9.1}, "Bi 6p": {"electrons_per_atom": 4.7, "centre_eV": -1.06, "lower_mark_eV": -2.1, "upper_mark_eV": -0.4}, "Se 4p": {"electrons_per_atom": 5.3, "centre_eV": -2.62, "lower_mark_eV": -3.0, "upper_mark_eV": -1.5}}, "shares_within_0.3_eV_of_the_valence_band_top_percent": {"Bi 6p": 92, "Se 4p": 2, "the rest": 6}, "shares_within_0.3_eV_of_the_conduction_band_bottom_percent": {"Bi 6s": 17, "Bi 6p": 13, "Se 4p": 2, "the rest": 68}, "shares_of_the_highest_filled_state_percent": {"Bi 6p": 98, "the rest": 2}, "shares_of_the_lowest_empty_state_percent": {"Bi 6s": 21, "the rest": 79}}, "ground_state": {"method": "r²SCAN+rVV10", "program": "our DFT code", "energy_above_hull_meV_per_atom": 31, "magnetic_order": "none"}, "notes_on_the_results": {"notes": ["The rest of the states lies in shells that aren't named, such as most elements' outer s, or in no orbital, as between the atoms. At the conduction-band bottom it is so large that the named shells are a poor description. Most metals' empty p shells aren't projected on, so their neighbours' counts and shares take in part of that weight."]}, "run_times": {"this_property": ["Our DFT code, r²SCAN+rVV10 single point with density of states (11 atoms, 6×6×6 k-mesh, 11×11×11 k-mesh for the density of states): 17 s on 16 vCPUs (AMD EPYC)."]}}